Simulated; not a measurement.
{"formula": "Ba2V3F10", "space_group": "C2/m", "property": "relaxed structure and formation energy", "method": {"name": "r²SCAN+U (U = 1 eV on V)", "program": "dft", "known_error": "On oxides and halides with a U in our tests, it missed measured formation enthalpies by 0.03 eV per atom and volumes by 1% on average. Its competing phases and elements may have used any of our builds. Put on one zero, their energies agreed within 0.13 meV per atom in nine of ten, but about one magnetic run in fifty ended in another state."}, "notes": ["A learned potential took the relaxation's first steps, and DFT finished it. No distortion of lower symmetry was looked for, except any that an order of spins or orbitals brings, so the crystal may be unstable against one.", "The hull is built from a list of measured and predicted phases of these elements, in the same method. Most of those were relaxed by a learned potential and then loosely by DFT, which in a few left the potential's cell as it was.", "The energies of the metals with a U, and of O₂, F₂ and Cl₂, each have a shift that is fitted to measured formation enthalpies.", "In our tests on fluorides of Cr and Co, the method favoured the metal's higher valence by about 0.2 eV per metal atom, which bears on the energy above the hull.", "A label such as Ba1 counts that element's sites, in the structure's order.", "The formation energy is relative to bcc Ba, V's fitted energy and F₂'s fitted energy.", "Our list of phases has no other structure of this formula, so none was compared.", "In our tests on five chlorides and bromides, the gap in r²SCAN with a U was up to 1.5 eV too narrow. We have tested no fluoride, whose gap may be several eV too narrow.", "r²SCAN+U can choose the wrong magnetic order, or give one to a crystal that really has none."], "structure": {"cell": {"a": 18.862, "b": 6.108, "c": 7.894, "beta": 111.04}, "sites": [["Ba", "4i", 0.1144, 0, 0.7184], ["Ba", "4i", 0.2191, 0, 0.3205], ["V", "4g", 0, 0.2432, 0], ["V", "4i", 0.3209, 0, 0.9775], ["V", "4i", 0.4262, 0, 0.5362], ["F", "4e", 0.25, 0.25, 0], ["F", "4h", 0, 0.2599, 0.5], ["F", "4i", 0.0141, 0, 0.1913], ["F", "4i", 0.2604, 0, 0.7059], ["F", "4i", 0.3674, 0, 0.2574], ["F", "4i", 0.483, 0, 0.8145], ["F", "8j", 0.1144, 0.232, 0.035], ["F", "8j", 0.1511, 0.2586, 0.4766]], "relaxed_in": "r²SCAN+U (U = 1 eV on V)", "before_relaxation": {"source": "a calculated one from the Alexandria database", "space_group": "C2/m", "cell": {"a": 19.211, "b": 6.27, "c": 8.046, "beta": 111.04}, "sites": [["Ba", "4i", 0.1141, 0, 0.7149], ["Ba", "4i", 0.2186, 0, 0.3207], ["V", "4g", 0, 0.245, 0], ["V", "4i", 0.3207, 0, 0.9786], ["V", "4i", 0.4243, 0, 0.538], ["F", "4e", 0.25, 0.25, 0], ["F", "4h", 0, 0.2663, 0.5], ["F", "4i", 0.0129, 0, 0.1864], ["F", "4i", 0.2594, 0, 0.7082], ["F", "4i", 0.3649, 0, 0.2585], ["F", "4i", 0.4818, 0, 0.8166], ["F", "8j", 0.1142, 0.2337, 0.033], ["F", "8j", 0.1524, 0.2569, 0.4768]]}}, "values": {"formation_energy_eV_per_atom": -3.487, "energy_above_hull_meV_per_atom": 0, "band_gap_eV": 3.04, "gap_is_direct": false, "least_direct_gap_eV": 3.06, "density_g_per_cm3": 4.83, "volume_Å3_per_atom": 14.15, "magnetic_order": "antiferromagnetic", "kind_of_order_is_decided_in_this_method": true, "net_moment_μB_per_formula_unit": 0.0, "dimensions_of_bonding": 3, "is_polar": false, "nearest_neighbours_Å": {"V–F": 2.04, "Ba–F": 2.61}, "neighbours": {"Ba1 and Ba2": "12 F at 2.61 to 3.18 Å [more F from 3.63 Å]", "V1, V2 and V3": "6 F at 2.04 to 2.11 Å [VF₆ octahedron, angles 80 to 105°]", "F1": "2 V at 2.08 Å (180° apart) and 4 Ba (2 at 3.12 and 2 at 3.18 Å)", "F2": "2 V at 2.11 Å (92° apart) and 2 Ba at 2.73 Å", "F3": "2 V at 2.07 Å (92° apart) and 1 Ba at 2.76 Å", "F4": "1 V at 2.04 Å and 4 Ba (1 at 2.79, 1 at 2.86 and 2 at 3.09 Å)", "F5": "2 V at 2.06 and 2.08 Å (173° apart) and 3 Ba (1 at 3.01 and 2 at 3.07 Å)", "F6": "3 V (1 at 2.07 and 2 at 2.09 Å)", "F7": "2 V at 2.07 and 2.08 Å (125° apart) and 2 Ba at 2.79 and 2.87 Å", "F8": "1 V at 2.05 Å and 3 Ba (1 at 2.61, 1 at 2.75 and 1 at 2.81 Å)"}, "shortest_distances_of_other_pairs_Å": {"V–V": 2.97, "Ba–V": 3.58}, "lowest_mixture_of_other_formulas": [{"formula": "BaVF4", "space_group": "Cmc2_1", "share_of_atoms": 0.8, "formation_energy_eV_per_atom": -3.607, "structure_is_by_analogy": true}, {"formula": "VF2", "space_group": "P4_2/mnm", "share_of_atoms": 0.2, "formation_energy_eV_per_atom": -2.998, "structure_is_from": "the Materials Project"}], "energy_above_that_mixture_meV_per_atom": -2}, "notes_on_the_results": {"notes": ["Through its 12 F, Ba1 shares faces with 4 Ba and 5 V, edges with 1 Ba and 2 V, and corners with 4 Ba and 2 V. Through its 12 F, Ba2 shares faces with 6 Ba and 4 V, and corners with 4 Ba and 5 V. Through its 6 F, V1 shares edges with 2 Ba and 2 V, and corners with 2 Ba and 4 V (V–F–V 125 to 129°). Through its 6 F, V2 shares faces with 6 Ba, and corners with 1 Ba and 5 V (V–F–V 125 to 180°). Through its 6 F, V3 shares faces with 3 Ba, an edge with 1 V, and corners with 4 Ba and 3 V (V–F–V 129 to 173°).", "The relaxed crystal is itself among the listed phases, one from Alexandria.", "Occupations of the d shells' natural orbitals, out of 1 for each spin, with U = 1 eV on V: V1, majority 1.00, 0.99 × 2, 0.11 × 2 and minority 0.10 × 2, 0.04 × 2, 0.03; V2, majority 1.00, 0.99 × 2, 0.12, 0.11 and minority 0.10 × 2, 0.04 × 3; V3, majority 0.99 × 3, 0.11 × 2 and minority 0.10 × 2, 0.04 × 3.", "The band gap is indirect, from the zone-boundary point k = (0.5, 0.5, 0) to Γ. The least direct gap lies at Γ. Here k is in the reciprocal axes of the conventional cell."]}, "run_times": {"relaxation_and_ground_state": ["The learned potential PET-OMat, first guess at the structure, which DFT may not use (30 atoms): 11 s on 4 vCPUs (AMD EPYC).", "r²SCAN+U single point, 51 runs (spin-polarised): from 9 s (30 atoms, 24 k-points, light settings) to 76 s (30 atoms, 96 k-points) on 16 vCPUs, summing to 17 min.", "r²SCAN+U single point (30 atoms, 24 k-points, light settings): 19 s on 4 vCPUs (AMD EPYC).", "r²SCAN+U relaxation, 3 runs (30 atoms, 24 k-points, spin-polarised): from 21 s (6 steps) to 47 s (7 steps) on 16 vCPUs (AMD EPYC), summing to 1.7 min.", "r²SCAN+U single point with band energies, 2 runs (30 atoms, 96 k-points, spin-polarised): 70 s (bands at 14 k-points) and 2.0 min (bands at 105 k-points) on 16 vCPUs (AMD EPYC).", "Together these used 5.8 vCPU-hours."]}}